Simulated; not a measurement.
{"formula": "Y3PtTe", "space_group": "P2_1/m", "property": "plasma frequency and Fermi velocity", "method": {"name": "r²SCAN+rVV10", "program": "The DFT code and BoltzTraP2 26.3.1", "known_error": "In our tests on 28 metals, its plasma frequencies missed the measured ones by 13% in the median and were mostly too high, most of all in the magnets Fe and FeSn, at 1.7 and 2.6 times the measured."}, "notes": ["BoltzTraP2 interpolated the bands from 1539 irreducible k-points. The sums over the Fermi surface are at 300 K, without spin–orbit coupling. The plasma frequency is Drude's, unscreened. All electrons are taken to have one mean free path λ, which isn't calculated. Correlations that make electrons heavier are left out."], "structure": {"cell": {"a": 7.048, "b": 4.049, "c": 9.615, "beta": 94.43}, "sites": [["Y", "2e", 0.0178, 0.25, 0.1597], ["Y", "2e", 0.5231, 0.25, 0.1645], ["Y", "2e", 0.696, 0.25, 0.5817], ["Pt", "2e", 0.7389, 0.25, 0.9142], ["Te", "2e", 0.2052, 0.25, 0.6484]], "relaxed_in": "r²SCAN+rVV10", "starting_structure": "a calculated one from the Alexandria database"}, "values": {"plasma_frequency_eV": 1.74, "rms_fermi_velocity_1e5_m_per_s": 2.22, "resistivity_times_mean_free_path_1e-16_ohm_m2": 39.4, "lowest_plasma_frequency_eV": 1.38, "highest_plasma_frequency_eV": 1.92, "resistivity_times_mean_free_path_along_best_axis_1e-16_ohm_m2": 32.4, "resistivity_times_mean_free_path_along_worst_axis_1e-16_ohm_m2": 62.9}, "ground_state": {"method": "r²SCAN+rVV10", "program": "dft", "energy_above_hull_meV_per_atom": 83, "magnetic_order": "none"}, "notes_on_the_results": {"notes": ["The plasma frequency is 1.92 eV along b, 1.87 at 18° from [101] and 1.38 along [10−1], with a root mean square of 1.74. On their own k-mesh, these sums have 0.64 states per eV and atom at the Fermi level.", "The resistivity times λ is 32.4 × 10⁻¹⁶ Ω m² along b, 34.0 at 17° from [101] and 62.9 along [10−1], with a harmonic mean of 39.4."]}, "run_times": {"this_property": ["r²SCAN+rVV10 single point with band energies, 7 runs (10 atoms, 168 k-points): from 12 s (bands at 83 k-points) to 47 s (bands at 1,539 k-points) on 16 vCPUs (AMD EPYC), summing to 2.8 min.", "BoltzTraP2, band interpolation and Boltzmann transport, 4 runs (10 atoms, 6 bands): from 2 s (83 irreducible k-points) to 11 s (1,539 irreducible k-points) on 4 vCPUs (AMD EPYC), summing to 20 s.", "Together these used 45 vCPU-minutes."]}}